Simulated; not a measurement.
{"subject": "A step of wet etching: the Si–O bond of Si(OH)₂F–OSi(OH)₃, attacked in water by water, helped by H₂PO₄⁻, with 3 further water molecules", "context": "The cluster is a free molecule that stands for one site of SiO₂, with no lattice to hold it. The etchant is met in phosphate buffers. Clusters and etchants are crossed systematically, so this needn't be a workable etch, and one step's rate isn't a film's etch rate.", "cluster_smiles": "O[Si](O)(O)[O:2][Si:1](O)(O)F", "etchant_smiles": "[OH2:3].[O-]P(O)(O)=O", "numbered_atoms": "1 is the centre, 2 leaves it, and 3 or an atom like it attacks. Protons on N, O, S and halogens are free to move, so the names are of the starting forms.", "total_charge": -1, "method": {"search": "A learned potential (OrbMol-v2), with a correction for the solvent that we fitted to DFT, searched at random for the complexes, intermediates and saddles, with protons passing directly or by way of the other molecules. It kept only paths on which the named etchant breaks the named bond, though a water may bind the centre too, and which leave the cluster's other bonds whole. So an attack by another of the molecules, on another bond or on a capping group may be faster. Most of that search ran on a quicker network that we taught to copy the potential, which then refined the lowest. All structures are closed shells, so no path by way of radicals, or of the solid's own electrons and holes, was searched.", "structures_and_vibrations": "B3LYP-D4 in PySCF, in a C-PCM continuum of water with SMD's radii (but at least 2 Å for metals), then converged the lowest candidates, followed each saddle downhill to both its ends by relaxations in short steps, and gave the vibrations, by differences of its forces. Its basis is def2-SVP on H to F, and def2-TZVP on heavier atoms without the main groups' f functions, with diffuse functions on N, chalcogens and halogens. Every structure, vibration and energy here is from DFT or beyond. ", "energies": "Final energies are single points by PySCF, in the def2-TZVPD basis with density fitting, in SMD's continuum of water at 25 °C, with SMD18's radii for Br and I and at least 2 Å for each metal. Elements past Kr have def2's scalar-relativistic core potentials, and there is no other relativity, no spin–orbit coupling and no counterpoise correction. The second continuum is C-PCM, with 1.2 times the van der Waals radii (1.32 Å for H, and at least 2.4 Å for metals) and no surface tensions. The values in a vacuum are on the same structures. There most ions with two or more negative charges don't bind their last electrons, which only the basis holds in. CCSD(T) is a composite estimate of its basis limit in a vacuum, with ωB97M-V's solvation energy added: Hartree–Fock in quadruple zeta, MP2's correlation extrapolated from triple and quadruple zeta (both by PySCF), and Psi4's DLPNO-CCSD(T) less its local MP2 in triple zeta, with its normal cut-offs, but for a tight one on pairs and looser ones on triples. The bases are jun-cc-pV(n+d)Z for H, B to F and Al to Cl, cc-pwCVnZ for the d block, and aug-cc-pwCVnZ less its highest diffuse shell for the heavier p block, with core potentials from Cu on. The d block's outer cores and the heavier p block's d shells are correlated, and other cores are frozen. On 14 small reactions of ours, the local approximation was 0.014 eV (0.6% of their mean size) from canonical CCSD(T) on average, and at most 0.04 eV (3%), and bound every complex a little too weakly.", "charges_and_bond_orders": "Charges, Wiberg's bond orders (both in intrinsic atomic orbitals) and frontier levels are ωB97M-V's in SMD. Atoms are numbered by their lines in that point's own structure, and angles are in degrees.", "free_energies": "A free energy adds to each method's energy the zero-point and thermal terms of a rigid rotor and harmonic oscillator, with Grimme's free-rotor entropy for soft modes, at 1 mol/L. Each state is the lowest arrangement that was found for it, with no symmetry number or entropy of conformers, so values are for one bond. Changes of conformer and of hydrogen bonds, the moves of protons away from an intermediate's centre or within the reactants' and products' complexes, and a metal's uptake of water are all taken to be fast.", "barriers_and_rates": "The barrier is the largest rise in free energy along the path, from the separate reactants, their complex, or any intermediate that is reached before that rise's top. B3LYP-D4, with estimated thermal terms, judges which minima off the path are so reached. But where such a minimum seemed deep enough to raise the barrier, and its way in lay within about 30 kJ/mol of that top, ωB97M-V at 25 °C settles it for all methods. Every method's barrier is along the path that is lowest by ωB97M-V, which needn't be its own lowest. Rates are Eyring's, with no tunnelling or recrossing. The continuum is that of pure water at 25 °C at every temperature, which is a rough stand-in for a hot or concentrated bath, and its own entropy is counted in the energy. Bringing molecules together costs a gas's entropy here, so a barrier from the separate reactants probably grows too fast with temperature, by roughly 15 kJ/mol in 100 K, and these rates give no reliable activation energy."}, "known_errors": "These calculations missed their check against measurements, in every method. On 31 measured rates of molecules in water, ωB97M-V's barriers are 13 kJ/mol (17%) off on average, which is over a hundredfold in rate. It orders 49 of 53 clearly different pairs of molecules' rates rightly, but its differences are about as far off as the measured ones are large. Against 19 etch rates of Si, Ge and their compounds, each taken as one site's barrier, it's 27 kJ/mol (30%) off, and orders only 16 of 21 clear pairs rightly, so it doesn't predict selectivities. Its 22 activation energies are 30 kJ/mol (51%) too low on average. No molecule tested an oxidation, fluoride's attack on Si, or any bond of Si or Ge but Si–O, and nothing tested HfO₂, ZrO₂, a low-k film or any III–V compound but AlN. For Si–O bonds, ωB97M-V's barriers are 13 kJ/mol (19%) too high on average for four methylsiloxanes with H₃O⁺ and OH⁻, but 30 (30%) too low against six etch rates of silica. Water's own path also runs in such a bath, so a barrier above water's doesn't mean that this etchant slows the step. In our own tests, three new searches in place of the one, with an earlier and less thorough way of following them up, moved 102 barriers by 4 kJ/mol (6%) on average, 13 of them by over 10, and by at most 26. Converging and vibrating the structures again in a triple-zeta basis on every atom moved 21 smaller cases' barriers by 1.2 kJ/mol (1.4%) on average, and by at most 4. The forces leave out the grid's response. Adding it, on a finer grid, moved 34 structures' free energies by 0.3 kJ/mol on average (0.4% of a typical barrier), and by at most 3.", "separate_reactants": {"about": "The zero of every level is the cluster alone at 1 mol/L, and the etchant together with its waters at 1 mol/L, each in the continuum.", "cluster": {"centre": "Si6", "centre's_charge": 2.04, "centre's_neighbours": [{"atoms": "Si6–O5", "group": "O(Si), which leaves", "length_ang": 1.609, "bond_order": 0.73, "charge": -1.03, "hydrogen_bonds_accepted": 0}, {"atoms": "Si6–O7", "group": "OH", "length_ang": 1.621, "bond_order": 0.78, "charge": -0.91, "hydrogen_bonds_accepted": 0, "angle_from_the_leaving_atom": 114}, {"atoms": "Si6–O8", "group": "OH", "length_ang": 1.618, "bond_order": 0.78, "charge": -0.91, "hydrogen_bonds_accepted": 0, "angle_from_the_leaving_atom": 109}, {"atoms": "Si6–F9", "group": "F", "length_ang": 1.608, "bond_order": 0.63, "charge": -0.58, "hydrogen_bonds_accepted": 0, "angle_from_the_leaving_atom": 106}], "highest_filled_eV": -11.588, "lowest_empty_eV": 0.46, "imaginary_modes_counted_as_real_per_cm": ["20i"]}, "etchant_with_its_waters": {"molecules": "H₂PO₄⁻ + 4 H₂O", "highest_filled_eV": -10.223}}, "mechanism": "associative: the centre takes a new group, and the bond breaks afterwards", "lowest_path_found": [{"point": "the reactants' complex", "molecules": "Si₂H₅O₆F + H₂PO₄⁻ + 4 H₂O", "free_energy_at_25_C_kJ_per_mol": {"ωB97M-V": -16.9, "PBE0-D3(BJ)": -29.1, "r²SCAN-D4": -30.4, "LC-ωPBE-D3(BJ)": -19.1, "ωB97M-V in C-PCM": -28.4}, "energy_without_thermal_terms_by_ωB97M-V_kJ_per_mol": -89.5, "centre": "Si6", "centre's_charge": 2.0, "centre's_neighbours": [{"atoms": "Si6–O5", "group": "O(Si), which leaves", "length_ang": 1.621, "bond_order": 0.72, "charge": -1.02, "hydrogen_bonds_accepted": 0}, {"atoms": "Si6–O7", "group": "OH", "length_ang": 1.622, "bond_order": 0.78, "charge": -0.93, "hydrogen_bonds_accepted": 1, "angle_from_the_leaving_atom": 111}, {"atoms": "Si6–O8", "group": "OH", "length_ang": 1.616, "bond_order": 0.8, "charge": -0.94, "hydrogen_bonds_accepted": 0, "angle_from_the_leaving_atom": 113}, {"atoms": "Si6–F9", "group": "F", "length_ang": 1.607, "bond_order": 0.62, "charge": -0.59, "hydrogen_bonds_accepted": 0, "angle_from_the_leaving_atom": 106}]}, {"point": "saddle 1", "what": "Between the two ends of its descents, Si6–O17 forms.", "unstable_mode_per_cm": "131i", "that_mode_mostly_changes": ["Si6–O17"], "free_energy_at_25_C_kJ_per_mol": {"ωB97M-V": 23.3, "PBE0-D3(BJ)": 20.1, "r²SCAN-D4": 15.8, "LC-ωPBE-D3(BJ)": 24.4, "ωB97M-V in C-PCM": 18.6}, "energy_without_thermal_terms_by_ωB97M-V_kJ_per_mol": -56.3, "centre": "Si6", "centre's_charge": 1.96, "centre's_neighbours": [{"atoms": "Si6–O5", "group": "O(Si), which leaves", "length_ang": 1.623, "bond_order": 0.7, "charge": -1.02, "hydrogen_bonds_accepted": 0}, {"atoms": "Si6–O7", "group": "OH", "length_ang": 1.642, "bond_order": 0.73, "charge": -0.9, "hydrogen_bonds_accepted": 1, "angle_from_the_leaving_atom": 117}, {"atoms": "Si6–O8", "group": "OH", "length_ang": 1.646, "bond_order": 0.75, "charge": -0.91, "hydrogen_bonds_accepted": 0, "angle_from_the_leaving_atom": 117}, {"atoms": "Si6–F9", "group": "F", "length_ang": 1.659, "bond_order": 0.56, "charge": -0.62, "hydrogen_bonds_accepted": 0, "angle_from_the_leaving_atom": 98}, {"atoms": "Si6–O17", "group": "OH₂", "length_ang": 2.201, "bond_order": 0.24, "charge": -0.73, "hydrogen_bonds_accepted": 0, "angle_from_the_leaving_atom": 85}]}, {"point": "intermediate 1", "what": "an adduct", "molecules": "Si₂H₇O₇F + H₂PO₄⁻ + 3 H₂O", "free_energy_at_25_C_kJ_per_mol": {"ωB97M-V": 11.9, "PBE0-D3(BJ)": 9.5, "r²SCAN-D4": 5.4, "LC-ωPBE-D3(BJ)": 10.6, "ωB97M-V in C-PCM": 6.8}, "energy_without_thermal_terms_by_ωB97M-V_kJ_per_mol": -66.8, "centre": "Si6", "centre's_charge": 1.93, "centre's_neighbours": [{"atoms": "Si6–O5", "group": "O(Si), which leaves", "length_ang": 1.654, "bond_order": 0.67, "charge": -1.03, "hydrogen_bonds_accepted": 0}, {"atoms": "Si6–O7", "group": "OH", "length_ang": 1.676, "bond_order": 0.68, "charge": -0.88, "hydrogen_bonds_accepted": 1, "angle_from_the_leaving_atom": 119}, {"atoms": "Si6–O8", "group": "OH", "length_ang": 1.662, "bond_order": 0.73, "charge": -0.92, "hydrogen_bonds_accepted": 0, "angle_from_the_leaving_atom": 121}, {"atoms": "Si6–F9", "group": "F", "length_ang": 1.721, "bond_order": 0.5, "charge": -0.64, "hydrogen_bonds_accepted": 0, "angle_from_the_leaving_atom": 93}, {"atoms": "Si6–O10", "group": "OH₂", "length_ang": 1.85, "bond_order": 0.42, "charge": -0.72, "hydrogen_bonds_accepted": 0, "angle_from_the_leaving_atom": 87}]}, {"point": "saddle 2", "what": "Between the two ends of its descents, H24 moves from O10 to O11 and H27 moves from O14 to O18.", "unstable_mode_per_cm": "638i", "that_mode_mostly_changes": ["O18–H27", "O14–H27"], "free_energy_at_25_C_kJ_per_mol": {"ωB97M-V": 20.8, "PBE0-D3(BJ)": 14.1, "r²SCAN-D4": 7.0, "LC-ωPBE-D3(BJ)": 16.3, "ωB97M-V in C-PCM": 18.0}, "energy_without_thermal_terms_by_ωB97M-V_kJ_per_mol": -47.5, "note": "By ωB97M-V, with the thermal terms, it lies under a neighbouring minimum, and so is no barrier from that side.", "centre": "Si6", "centre's_charge": 1.91, "centre's_neighbours": [{"atoms": "Si6–O5", "group": "O(Si), which leaves", "length_ang": 1.666, "bond_order": 0.65, "charge": -1.03, "hydrogen_bonds_accepted": 0}, {"atoms": "Si6–O7", "group": "OH", "length_ang": 1.695, "bond_order": 0.65, "charge": -0.87, "hydrogen_bonds_accepted": 1, "angle_from_the_leaving_atom": 120}, {"atoms": "Si6–O8", "group": "OH", "length_ang": 1.673, "bond_order": 0.72, "charge": -0.92, "hydrogen_bonds_accepted": 0, "angle_from_the_leaving_atom": 121}, {"atoms": "Si6–F9", "group": "F", "length_ang": 1.763, "bond_order": 0.46, "charge": -0.65, "hydrogen_bonds_accepted": 0, "angle_from_the_leaving_atom": 90}, {"atoms": "Si6–O10", "group": "OH", "length_ang": 1.757, "bond_order": 0.54, "charge": -0.86, "hydrogen_bonds_accepted": 1, "angle_from_the_leaving_atom": 89}], "other_changing_bonds": [{"atoms": "O10–H24", "length_ang": 1.463, "bond_order": 0.22}, {"atoms": "O11–H24", "length_ang": 1.049, "bond_order": 0.61}, {"atoms": "O14–H27", "length_ang": 1.197, "bond_order": 0.43}, {"atoms": "O18–H27", "length_ang": 1.218, "bond_order": 0.41}]}, {"point": "intermediate 2", "what": "an adduct", "molecules": "Si₂H₆O₇F⁻ + H₃PO₄ + 3 H₂O", "free_energy_at_25_C_kJ_per_mol": {"ωB97M-V": 24.6, "PBE0-D3(BJ)": 19.3, "r²SCAN-D4": 16.1, "LC-ωPBE-D3(BJ)": 23.1, "ωB97M-V in C-PCM": 16.7}, "energy_without_thermal_terms_by_ωB97M-V_kJ_per_mol": -56.5, "centre": "Si6", "centre's_charge": 1.92, "centre's_neighbours": [{"atoms": "Si6–O5", "group": "O(Si), which leaves", "length_ang": 1.742, "bond_order": 0.53, "charge": -1.03, "hydrogen_bonds_accepted": 1}, {"atoms": "Si6–O7", "group": "OH", "length_ang": 1.7, "bond_order": 0.63, "charge": -0.85, "hydrogen_bonds_accepted": 1, "angle_from_the_leaving_atom": 90}, {"atoms": "Si6–O8", "group": "OH", "length_ang": 1.686, "bond_order": 0.68, "charge": -0.89, "hydrogen_bonds_accepted": 1, "angle_from_the_leaving_atom": 91}, {"atoms": "Si6–F9", "group": "F", "length_ang": 1.747, "bond_order": 0.48, "charge": -0.66, "hydrogen_bonds_accepted": 0, "angle_from_the_leaving_atom": 178}, {"atoms": "Si6–O10", "group": "OH", "length_ang": 1.674, "bond_order": 0.71, "charge": -0.92, "hydrogen_bonds_accepted": 0, "angle_from_the_leaving_atom": 90}]}, {"point": "saddle 3", "what": "Between the two ends of its descents, H30 moves from O17 to O5.", "unstable_mode_per_cm": "657i", "that_mode_mostly_changes": ["O5–H30", "O17–H30"], "free_energy_at_25_C_kJ_per_mol": {"ωB97M-V": 43.3, "PBE0-D3(BJ)": 35.9, "r²SCAN-D4": 29.0, "LC-ωPBE-D3(BJ)": 40.2, "ωB97M-V in C-PCM": 40.4}, "energy_without_thermal_terms_by_ωB97M-V_kJ_per_mol": -33.1, "centre": "Si6", "centre's_charge": 1.91, "centre's_neighbours": [{"atoms": "Si6–O5", "group": "OH(Si), which leaves", "length_ang": 1.867, "bond_order": 0.42, "charge": -0.93, "hydrogen_bonds_accepted": 0}, {"atoms": "Si6–O7", "group": "OH", "length_ang": 1.677, "bond_order": 0.68, "charge": -0.89, "hydrogen_bonds_accepted": 1, "angle_from_the_leaving_atom": 88}, {"atoms": "Si6–O8", "group": "OH", "length_ang": 1.664, "bond_order": 0.7, "charge": -0.9, "hydrogen_bonds_accepted": 1, "angle_from_the_leaving_atom": 92}, {"atoms": "Si6–F9", "group": "F", "length_ang": 1.714, "bond_order": 0.5, "charge": -0.65, "hydrogen_bonds_accepted": 0, "angle_from_the_leaving_atom": 177}, {"atoms": "Si6–O10", "group": "OH", "length_ang": 1.669, "bond_order": 0.71, "charge": -0.92, "hydrogen_bonds_accepted": 0, "angle_from_the_leaving_atom": 86}], "other_changing_bonds": [{"atoms": "O5–H30", "length_ang": 1.212, "bond_order": 0.41}, {"atoms": "O17–H30", "length_ang": 1.215, "bond_order": 0.42}]}, {"point": "intermediate 3", "what": "an adduct", "molecules": "Si₂H₇O₇F + H₂PO₄⁻ + 3 H₂O", "free_energy_at_25_C_kJ_per_mol": {"ωB97M-V": 37.0, "PBE0-D3(BJ)": 33.4, "r²SCAN-D4": 28.6, "LC-ωPBE-D3(BJ)": 36.9, "ωB97M-V in C-PCM": 30.1}, "energy_without_thermal_terms_by_ωB97M-V_kJ_per_mol": -42.2, "centre": "Si6", "centre's_charge": 1.93, "centre's_neighbours": [{"atoms": "Si6–O5", "group": "OH(Si), which leaves", "length_ang": 1.955, "bond_order": 0.35, "charge": -0.86, "hydrogen_bonds_accepted": 0}, {"atoms": "Si6–O7", "group": "OH", "length_ang": 1.668, "bond_order": 0.69, "charge": -0.89, "hydrogen_bonds_accepted": 1, "angle_from_the_leaving_atom": 85}, {"atoms": "Si6–O8", "group": "OH", "length_ang": 1.652, "bond_order": 0.72, "charge": -0.9, "hydrogen_bonds_accepted": 1, "angle_from_the_leaving_atom": 91}, {"atoms": "Si6–F9", "group": "F", "length_ang": 1.692, "bond_order": 0.52, "charge": -0.64, "hydrogen_bonds_accepted": 0, "angle_from_the_leaving_atom": 177}, {"atoms": "Si6–O10", "group": "OH", "length_ang": 1.661, "bond_order": 0.72, "charge": -0.92, "hydrogen_bonds_accepted": 0, "angle_from_the_leaving_atom": 84}]}, {"point": "saddle 4", "what": "Between the two ends of its descents, Si6–O5 breaks.", "unstable_mode_per_cm": "63i", "that_mode_mostly_changes": ["O5–Si6"], "free_energy_at_25_C_kJ_per_mol": {"ωB97M-V": 36.1, "PBE0-D3(BJ)": 33.2, "r²SCAN-D4": 29.5, "LC-ωPBE-D3(BJ)": 37.7, "ωB97M-V in C-PCM": 28.3}, "energy_without_thermal_terms_by_ωB97M-V_kJ_per_mol": -40.5, "note": "By ωB97M-V, with the thermal terms, it lies under a neighbouring minimum, and so is no barrier from that side.", "centre": "Si6", "centre's_charge": 1.94, "centre's_neighbours": [{"atoms": "Si6–O5", "group": "OH(Si), which leaves", "length_ang": 2.137, "bond_order": 0.26, "charge": -0.88, "hydrogen_bonds_accepted": 0}, {"atoms": "Si6–O7", "group": "OH", "length_ang": 1.656, "bond_order": 0.71, "charge": -0.9, "hydrogen_bonds_accepted": 0, "angle_from_the_leaving_atom": 81}, {"atoms": "Si6–O8", "group": "OH", "length_ang": 1.643, "bond_order": 0.73, "charge": -0.91, "hydrogen_bonds_accepted": 1, "angle_from_the_leaving_atom": 87}, {"atoms": "Si6–F9", "group": "F", "length_ang": 1.661, "bond_order": 0.55, "charge": -0.63, "hydrogen_bonds_accepted": 0, "angle_from_the_leaving_atom": 177}, {"atoms": "Si6–O10", "group": "OH", "length_ang": 1.649, "bond_order": 0.74, "charge": -0.91, "hydrogen_bonds_accepted": 0, "angle_from_the_leaving_atom": 85}]}, {"point": "the products' complex", "molecules": "SiH₄O₄ + SiH₃O₃F + H₂PO₄⁻ + 3 H₂O", "free_energy_at_25_C_kJ_per_mol": {"ωB97M-V": 0.7, "PBE0-D3(BJ)": -12.9, "r²SCAN-D4": -13.5, "LC-ωPBE-D3(BJ)": -3.4, "ωB97M-V in C-PCM": -9.9}, "energy_without_thermal_terms_by_ωB97M-V_kJ_per_mol": -66.4, "centre": "Si6", "centre's_charge": 2.0, "centre's_neighbours": [{"atoms": "Si6–O5", "group": "OH(Si), which leaves", "length_ang": 3.741, "bond_order": 0, "charge": -0.91, "hydrogen_bonds_accepted": 1}, {"atoms": "Si6–O7", "group": "OH", "length_ang": 1.623, "bond_order": 0.78, "charge": -0.93, "hydrogen_bonds_accepted": 0}, {"atoms": "Si6–O8", "group": "OH", "length_ang": 1.633, "bond_order": 0.73, "charge": -0.9, "hydrogen_bonds_accepted": 1}, {"atoms": "Si6–F9", "group": "F", "length_ang": 1.608, "bond_order": 0.62, "charge": -0.59, "hydrogen_bonds_accepted": 0}, {"atoms": "Si6–O10", "group": "OH", "length_ang": 1.615, "bond_order": 0.8, "charge": -0.94, "hydrogen_bonds_accepted": 0}]}], "barrier": {"at_25_C_kJ_per_mol": {"ωB97M-V": 60.2, "PBE0-D3(BJ)": 65.0, "r²SCAN-D4": 60.0, "LC-ωPBE-D3(BJ)": 59.2, "ωB97M-V in C-PCM": 68.8}, "range_over_the_methods_kJ_per_mol": 9.6, "that_range_as_percent_of_ωB97M-V's_barrier": 16, "by_ωB97M-V_it_runs": "from the reactants' complex to saddle 3", "its_parts_by_ωB97M-V_kJ_per_mol": {"energy_in_a_vacuum": 103.9, "the_continuum": -47.6, "zero_point_energy": -2.9, "thermal_enthalpy": -4.9, "minus_T_times_entropy": 11.7}, "the_same_rise_by_the_structures'_B3LYP-D4_kJ_per_mol": 69.7}, "rates": [{"celsius": 25, "barrier_by_ωB97M-V_kJ_per_mol": 60.2, "log10_of_the_rate_per_second_with_1_mol_per_L_of_etchant": {"ωB97M-V": 2.3, "PBE0-D3(BJ)": 1.4, "r²SCAN-D4": 2.3, "LC-ωPBE-D3(BJ)": 2.4, "ωB97M-V in C-PCM": 0.7}, "log10_of_the_dilute_rate_constant_from_the_separate_reactants_by_ωB97M-V_L_per_mol_s": 5.2}, {"celsius": 80, "barrier_by_ωB97M-V_kJ_per_mol": 61.9, "log10_of_the_rate_per_second_with_1_mol_per_L_of_etchant": {"ωB97M-V": 3.7, "PBE0-D3(BJ)": 3.0, "r²SCAN-D4": 3.8, "LC-ωPBE-D3(BJ)": 3.8, "ωB97M-V in C-PCM": 2.4}}, {"celsius": 160, "barrier_by_ωB97M-V_kJ_per_mol": 77.2, "log10_of_the_rate_per_second_with_1_mol_per_L_of_etchant": {"ωB97M-V": 3.6, "PBE0-D3(BJ)": 4.5, "r²SCAN-D4": 5.3, "LC-ωPBE-D3(BJ)": 4.0, "ωB97M-V in C-PCM": 4.0}}], "another_path": {"mechanism": "associative: the centre takes a new group, and the bond breaks afterwards", "points": ["the reactants' complex", "saddle 1", "intermediate 1", "saddle 2", "intermediate 2", {"point": "saddle 5", "what": "Between the two ends of its descents, Si6–O5 breaks and H30 moves from O17 to O5.", "unstable_mode_per_cm": "638i", "that_mode_mostly_changes": ["O5–H30", "O17–H30"], "free_energy_at_25_C_kJ_per_mol": {"ωB97M-V": 45.5, "PBE0-D3(BJ)": 37.5, "r²SCAN-D4": 30.9, "LC-ωPBE-D3(BJ)": 42.1, "ωB97M-V in C-PCM": 44.7}, "energy_without_thermal_terms_by_ωB97M-V_kJ_per_mol": -30.2, "centre": "Si6", "centre's_charge": 1.92, "centre's_neighbours": [{"atoms": "Si6–O5", "group": "O(Si), which leaves", "length_ang": 1.9, "bond_order": 0.4, "charge": -0.94, "hydrogen_bonds_accepted": 1}, {"atoms": "Si6–O7", "group": "OH", "length_ang": 1.676, "bond_order": 0.68, "charge": -0.89, "hydrogen_bonds_accepted": 1, "angle_from_the_leaving_atom": 87}, {"atoms": "Si6–O8", "group": "OH", "length_ang": 1.663, "bond_order": 0.71, "charge": -0.9, "hydrogen_bonds_accepted": 1, "angle_from_the_leaving_atom": 91}, {"atoms": "Si6–F9", "group": "F", "length_ang": 1.698, "bond_order": 0.51, "charge": -0.65, "hydrogen_bonds_accepted": 0, "angle_from_the_leaving_atom": 178}, {"atoms": "Si6–O10", "group": "OH", "length_ang": 1.667, "bond_order": 0.72, "charge": -0.92, "hydrogen_bonds_accepted": 0, "angle_from_the_leaving_atom": 89}], "other_changing_bonds": [{"atoms": "O5–H30", "length_ang": 1.228, "bond_order": 0.4}, {"atoms": "O17–H30", "length_ang": 1.198, "bond_order": 0.43}]}, "the products' complex"], "barrier_at_25_C_kJ_per_mol": {"ωB97M-V": 62.4, "PBE0-D3(BJ)": 66.6, "r²SCAN-D4": 61.3, "LC-ωPBE-D3(BJ)": 61.2, "ωB97M-V in C-PCM": 73.1}}, "net_reaction": {"about": "That bond's reaction with the neutral reagent, between separate molecules in the continuum with no explicit water, each at 1 mol/L but for water, which is pure. Against eight measured equilibria, ωB97M-V's net reactions are 28 kJ/mol (109%) too favourable for the four in which HF replaces a borate's OH, and 6 (47%) off on average for the rest.", "smiles": "O + O[Si](O)(O)O[Si](O)(O)F >> O[Si](O)(O)F + O[Si](O)(O)O", "free_energy_at_25_C_kJ_per_mol": {"ωB97M-V": 1.9, "PBE0-D3(BJ)": 2.2, "r²SCAN-D4": 1.5, "LC-ωPBE-D3(BJ)": 3.6, "CCSD(T)": 3.9, "ωB97M-V in C-PCM": 2.9}, "energy_without_thermal_terms_by_ωB97M-V_kJ_per_mol": 19.5}, "starts_in_the_search": 10203, "series": ["Si–OSi(OH)₃, with OH or F on the centre, in which what changes is the number of F groups on the centre", "M(OH)₂F–OM(OH)₃, in which what changes is the element M", "Si(OH)₂F–OSi(OH)₃ with each etchant"], "structures_ang": {"the separate cluster": ["O -1.373 -2.008 1.056", "Si -1.193 -0.834 -0.059", "O -0.459 -1.336 -1.431", "O -2.723 -0.322 -0.278", "O -0.245 0.373 0.488", "Si 1.176 1.127 0.499", "O 1.483 1.993 -0.837", "O 2.341 0.025 0.709", "F 1.125 2.130 1.755", "H -0.593 -2.498 1.358", "H -0.848 -2.066 -1.935", "H -2.898 0.391 -0.910", "H 0.929 2.752 -1.075", "H 3.277 0.275 0.660"], "the reactants' complex": ["O -2.193 -1.421 2.816", "Si -1.201 -1.007 1.594", "O -1.079 0.622 1.509", "O 0.267 -1.703 1.801", "O -1.893 -1.584 0.234", "Si -1.949 -1.658 -1.384", "O -0.479 -1.931 -2.012", "O -2.709 -0.395 -2.047", "F -2.875 -2.922 -1.741", "O 0.596 0.078 -3.833", "O 3.008 0.737 0.340", "P 1.810 0.360 -0.621", "O 2.458 0.656 -2.035", "O 1.480 -1.120 -0.490", "O 0.619 1.268 -0.382", "O 2.314 0.181 2.807", "O 0.375 2.035 3.436", "O -1.117 1.716 -2.369", "H 1.711 -0.573 2.655", "H -0.450 0.947 0.793", "H 0.839 -1.618 0.988", "H 0.314 -1.687 -1.440", "H -2.187 0.446 -2.182", "H -0.044 0.769 -3.555", "H 0.229 -0.734 -3.428", "H 1.817 0.446 -2.788", "H -1.964 -1.173 3.723", "H 1.705 0.898 3.113", "H 2.788 0.553 1.315", "H 0.005 1.951 4.328", "H -0.266 1.578 2.847", "H -0.480 1.656 -1.606", "H -1.450 2.626 -2.387"], "saddle 1": ["O 3.284 1.528 -1.493", "Si 1.737 1.256 -1.023", "O 0.964 2.692 -1.040", "O 0.999 0.194 -2.024", "O 1.854 0.622 0.457", "Si 1.507 0.137 1.967", "O -0.069 -0.175 2.307", "O 2.715 -0.582 2.824", "F 1.559 1.625 2.699", "O -1.435 0.847 -3.249", "O -1.810 0.075 0.264", "P -1.810 -1.346 -0.504", "O -2.552 -2.372 0.297", "O -2.637 -1.005 -1.808", "O -0.374 -1.696 -0.853", "O -1.248 -2.529 2.710", "O 1.449 -1.879 1.086", "O -1.739 2.512 -1.025", "H 3.438 1.999 -2.325", "H -0.027 2.695 -1.021", "H 0.506 -0.571 -1.595", "H -1.188 0.091 1.042", "H 3.157 0.004 3.457", "H -0.505 0.667 -2.983", "H -1.678 1.610 -2.683", "H -0.390 -1.105 2.484", "H -2.196 -0.321 -2.411", "H -1.754 -2.578 1.859", "H -0.649 -3.291 2.692", "H 2.298 -2.114 0.682", "H 0.782 -1.891 0.343", "H -1.885 1.698 -0.491", "H -2.304 3.199 -0.642"], "intermediate 1": ["O 0.457 -1.898 -3.306", "Si -0.912 -1.403 -2.574", "O -1.247 0.173 -2.892", "O -2.107 -2.326 -3.205", "O -0.754 -1.598 -0.964", "Si -1.637 -1.329 0.408", "O -2.056 0.241 0.817", "O -1.927 -2.557 1.490", "F -3.133 -1.579 -0.404", "O -0.028 -1.080 1.286", "O 2.013 0.077 0.166", "P 2.111 0.659 -1.227", "O 3.321 1.723 -1.251", "O 0.795 1.508 -1.532", "O 2.360 -0.265 -2.375", "O 1.725 1.786 2.261", "O 0.074 0.108 3.621", "O -0.412 2.409 0.559", "H 1.248 -1.358 -3.033", "H -0.601 0.797 -2.496", "H -2.932 -2.353 -2.696", "H -2.943 0.497 0.524", "H -2.794 -2.972 1.380", "H 0.726 -0.633 0.780", "H -0.042 -0.686 2.213", "H 3.323 2.334 -0.495", "H 0.333 1.897 -0.705", "H 2.510 2.294 2.514", "H 2.000 1.182 1.526", "H 0.744 0.770 3.322", "H 0.518 -0.420 4.302", "H -1.015 1.647 0.733", "H 0.279 2.354 1.255"], "saddle 2": ["O 0.379 -2.376 -2.976", "Si -0.994 -1.811 -2.294", "O -1.263 -0.239 -2.688", "O -2.209 -2.716 -2.919", "O -0.875 -1.948 -0.680", "Si -1.808 -1.610 0.658", "O -2.382 -0.034 0.903", "O -2.210 -2.817 1.745", "F -3.270 -1.953 -0.266", "O -0.340 -1.238 1.548", "O 1.766 -0.215 0.653", "P 1.935 0.271 -0.839", "O 3.178 1.242 -0.785", "O 0.670 1.082 -1.221", "O 2.244 -0.829 -1.801", "O 2.851 3.407 0.664", "O 1.225 1.990 2.355", "O -0.747 1.989 0.510", "H 1.171 -1.884 -2.635", "H -0.621 0.375 -2.263", "H -3.009 -2.730 -2.368", "H -3.255 0.128 0.513", "H -3.052 -3.249 1.543", "H 0.864 -0.659 0.952", "H -0.469 -0.923 2.453", "H 3.065 2.081 -0.230", "H -0.019 1.547 -0.360", "H 3.682 3.711 1.061", "H 2.316 3.051 1.412", "H 1.552 1.129 2.018", "H 1.182 1.912 3.320", "H -1.397 1.248 0.709", "H -0.162 2.070 1.307"], "intermediate 2": ["O 2.698 0.795 -0.767", "Si 1.257 1.467 -0.396", "O 1.397 3.065 -0.728", "O 1.000 1.210 1.219", "O 0.025 0.825 -1.224", "Si -1.442 1.305 -2.033", "O -2.347 0.719 -0.718", "O -0.953 2.918 -2.052", "F -2.943 1.759 -2.804", "O -1.084 0.278 -3.306", "O -1.544 -2.366 0.924", "P -1.729 -1.381 2.127", "O -3.039 -1.587 2.786", "O -0.567 -1.595 3.168", "O -1.484 0.080 1.574", "O 2.739 -1.843 0.012", "O 0.136 -1.923 -0.924", "O 1.902 -1.012 2.474", "H 2.485 -0.896 3.240", "H 0.607 3.368 -1.234", "H 0.092 0.906 1.451", "H -3.305 0.828 -0.805", "H -1.593 3.528 -2.446", "H -1.774 0.263 -3.985", "H -1.874 0.307 0.646", "H 1.068 -2.052 -0.634", "H 0.379 -1.398 2.876", "H 2.590 -1.723 0.979", "H 3.480 -2.460 -0.084", "H 0.070 -0.957 -1.116", "H -0.821 -2.165 0.210", "H 2.827 -0.154 -0.523", "H 1.753 -0.110 2.094"], "saddle 3": ["O 0.923 1.137 -2.231", "Si 1.192 1.981 -0.860", "O 1.008 3.580 -1.131", "O 2.711 1.804 -0.303", "O 0.118 1.463 0.299", "Si -1.725 1.703 0.472", "O -1.540 3.161 -0.336", "O -2.051 0.329 -0.407", "F -3.403 1.979 0.686", "O -1.474 1.577 2.117", "O -0.212 -1.195 -1.682", "P 0.415 -2.362 -0.967", "O 1.909 -2.458 -0.928", "O -0.098 -2.422 0.551", "O -0.223 -3.662 -1.668", "O -2.646 -1.972 0.897", "O 0.987 -0.236 1.799", "O 3.280 -0.705 0.523", "H 4.129 -1.054 0.833", "H 0.070 3.832 -0.985", "H 3.033 0.896 -0.075", "H -2.371 3.630 -0.498", "H -1.307 -0.157 -0.839", "H -2.294 1.626 2.628", "H 0.123 -4.504 -1.326", "H 1.933 -0.396 1.527", "H -1.102 -2.329 0.670", "H -2.627 -1.098 0.431", "H -3.242 -2.531 0.377", "H 0.551 0.635 1.072", "H 0.525 -1.062 1.507", "H 0.555 0.220 -2.106", "H 2.855 -1.408 -0.046"], "intermediate 3": ["O 0.927 1.150 -2.201", "Si 1.228 1.974 -0.833", "O 1.058 3.577 -1.066", "O 2.722 1.756 -0.247", "O 0.112 1.469 0.321", "Si -1.822 1.722 0.453", "O -1.550 3.113 -0.428", "O -2.081 0.306 -0.357", "F -3.478 2.017 0.623", "O -1.541 1.676 2.089", "O -0.232 -1.149 -1.640", "P 0.409 -2.346 -0.984", "O 1.904 -2.434 -0.972", "O -0.085 -2.483 0.530", "O -0.229 -3.612 -1.748", "O -2.624 -2.017 0.955", "O 1.017 -0.293 1.932", "O 3.338 -0.733 0.491", "H 4.240 -1.055 0.636", "H 0.116 3.835 -0.983", "H 3.035 0.836 -0.031", "H -2.353 3.605 -0.655", "H -1.331 -0.173 -0.793", "H -2.348 1.749 2.620", "H 0.121 -4.469 -1.449", "H 1.950 -0.434 1.654", "H -1.082 -2.378 0.672", "H -2.628 -1.140 0.500", "H -3.239 -2.573 0.452", "H 0.466 0.780 1.010", "H 0.567 -1.103 1.608", "H 0.545 0.235 -2.078", "H 2.873 -1.407 -0.080"], "saddle 4": ["O 1.091 2.013 -1.156", "Si 1.093 2.059 0.471", "O 0.901 3.594 0.998", "O 2.492 1.558 1.134", "O -0.148 1.101 1.026", "Si -2.250 1.323 0.719", "O -1.773 2.851 0.296", "O -2.124 0.116 -0.388", "F -3.886 1.555 0.542", "O -2.372 0.906 2.310", "O 2.216 -1.463 -1.840", "P 0.784 -1.462 -2.284", "O -0.030 -0.225 -1.980", "O 0.839 -1.709 -3.872", "O 0.006 -2.751 -1.771", "O -1.466 -2.415 0.402", "O 0.483 -1.212 1.963", "O 2.908 -1.069 0.682", "H 3.741 -1.526 0.871", "H -0.005 3.918 0.852", "H 2.760 0.616 0.973", "H -2.489 3.436 0.008", "H -1.296 0.011 -0.932", "H -1.546 0.784 2.796", "H -0.552 -2.635 -0.944", "H -0.142 -1.802 1.487", "H -0.032 -1.691 -4.303", "H -1.933 -1.568 0.208", "H -2.147 -3.074 0.602", "H 0.105 0.186 1.411", "H 1.369 -1.357 1.556", "H 0.709 1.181 -1.556", "H 2.692 -1.248 -0.278"], "the products' complex": ["O 3.361 -0.016 -0.337", "Si 2.095 0.616 -1.123", "O 2.737 1.600 -2.261", "O 1.115 1.530 -0.171", "O 1.169 -0.538 -1.845", "Si -2.033 1.395 -1.894", "O -0.868 2.511 -1.729", "O -1.444 -0.120 -1.737", "F -2.604 1.574 -3.387", "O -3.320 1.594 -0.939", "O -0.453 0.343 1.577", "P -0.743 -1.139 1.627", "O 0.445 -2.060 1.583", "O -1.525 -1.512 2.974", "O -1.804 -1.520 0.504", "O 2.932 -1.135 2.021", "O 1.236 -2.959 -0.838", "O -2.635 1.952 1.596", "H -1.828 1.377 1.660", "H 2.156 1.976 -2.939", "H 0.552 1.062 0.517", "H -0.123 2.299 -1.111", "H -0.466 -0.285 -1.877", "H -3.142 1.726 0.039", "H -1.704 -1.007 -0.347", "H 2.131 -3.319 -0.748", "H -2.311 -0.964 3.146", "H 2.905 -0.478 2.733", "H 1.999 -1.464 1.934", "H 1.247 -1.487 -1.515", "H 0.958 -2.710 0.081", "H 3.224 -0.422 0.568", "H -3.261 1.580 2.237"], "saddle 5": ["O 1.001 1.562 -1.908", "Si 1.135 2.124 -0.381", "O 0.946 3.747 -0.357", "O 2.612 1.861 0.257", "O -0.013 1.382 0.559", "Si -1.904 1.575 0.585", "O -1.667 3.119 -0.023", "O -2.074 0.305 -0.474", "F -3.589 1.776 0.647", "O -1.879 1.291 2.228", "O -0.089 -0.860 -1.911", "P 0.537 -2.137 -1.416", "O 2.026 -2.197 -1.272", "O -0.087 -2.538 0.007", "O 0.014 -3.272 -2.429", "O -2.680 -2.246 0.190", "O 0.760 -0.596 1.732", "O 3.172 -0.766 0.651", "H 3.993 -1.159 0.981", "H -0.009 3.964 -0.300", "H 2.935 0.932 0.344", "H -2.487 3.600 -0.205", "H -1.277 -0.058 -0.930", "H -1.006 1.228 2.637", "H 0.382 -4.155 -2.256", "H 0.362 -1.361 1.241", "H -1.099 -2.495 0.066", "H -2.645 -1.269 0.029", "H -2.980 -2.348 1.106", "H 0.379 0.384 1.158", "H 1.737 -0.683 1.534", "H 0.655 0.632 -1.992", "H 2.840 -1.342 -0.096"]}, "run_times": ["search by a learned potential (OrbMol-v2) plus a model of solvation (33 atoms): 905 s on 32 vCPUs (AMD EPYC).", "convergence of saddles, with the descents to their ends, by B3LYP-D4 in C-PCM water, in PySCF, 5 runs (33 atoms): 919 to 1,298 s each on 16 vCPUs (AMD EPYC, Intel Xeon).", "relaxation of the lowest candidates by B3LYP-D4 in C-PCM water, in PySCF, 5 runs (33 atoms): 639 to 952 s each on 16 vCPUs (AMD EPYC).", "vibrations by B3LYP-D4 in C-PCM water, in PySCF, 10 runs (33 atoms): 1,279 to 2,038 s each on 32 vCPUs (AMD EPYC).", "search by a learned potential (OrbMol-v2) plus a model of solvation, 2 runs (14 to 19 atoms): 110 to 856 s each on 16 vCPUs (AMD EPYC, Intel Xeon).", "relaxation of the lowest candidates by B3LYP-D4 in C-PCM water, in PySCF, 2 runs (14 to 19 atoms): 188 to 283 s each on 8 vCPUs (AMD EPYC).", "vibrations by B3LYP-D4 in C-PCM water, in PySCF, 2 runs (14 to 19 atoms): 184 to 264 s each on 16 vCPUs (AMD EPYC).", "search by a learned potential (OrbMol-v2) plus a model of solvation, 3 runs (3 to 9 atoms): 10 to 208 s each on 4 vCPUs (AMD EPYC).", "relaxation of the lowest candidates by B3LYP-D4 in C-PCM water, in PySCF, 3 runs (3 to 9 atoms): 17 to 61 s each on 4 vCPUs (AMD EPYC).", "vibrations by B3LYP-D4 in C-PCM water, in PySCF, 3 runs (3 to 9 atoms): 7 to 67 s each on 4 vCPUs (AMD EPYC).", "def2-TZVPD single points in PySCF, in four functionals in SMD water, and in ωB97M-V also in C-PCM and a vacuum, 10 runs (33 atoms): 1,033 to 1,681 s each on 8 vCPUs (AMD EPYC).", "def2-TZVPD single points in PySCF, in four functionals in SMD water, and in ωB97M-V also in C-PCM and a vacuum, 5 runs (3 to 19 atoms): 18 to 377 s each on 4 vCPUs (AMD EPYC, Intel Xeon)."]}